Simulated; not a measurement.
{"formula": "YSc3", "space_group": "P-6m2", "property": "relaxed structure and formation energy", "method": {"name": "r²SCAN", "program": "dft", "known_error": "On alloys and other crystals with few anions or none in our tests, it missed measured formation enthalpies by 0.05 eV per atom and volumes by 1.5% on average. Its competing phases and elements may have used any of our builds. Put on one zero, their energies agreed within 0.13 meV per atom in nine of ten, but about one magnetic run in fifty ended in another state."}, "notes": ["A learned potential took the relaxation's first steps, and DFT finished it. No distortion of lower symmetry was looked for, except any that an order of spins or orbitals brings, so the crystal may be unstable against one.", "The hull is built from a list of measured and predicted phases of these elements, in the same method. Most of those were relaxed by a learned potential and then loosely by DFT, which in a few left the potential's cell as it was.", "In our tests the cohesive energies of 22 transition metals missed by 0.4 eV per atom on average, and a compound carries its elements' errors in proportion.", "The states at the Fermi level are averaged over about 0.1 eV.", "A label such as Sc1 counts that element's sites, in the structure's order.", "The formation energy is relative to hcp Y (ferromagnetic in r²SCAN, unlike the real metal; the moments lower that metal by about 40 meV per Y atom) and hcp Sc (ferromagnetic in r²SCAN, unlike the real metal; the moments lower that metal by about 40 meV per Sc atom).", "r²SCAN can give a metal moments that are too large, or that the real one lacks, and can choose the wrong order."], "caution": "Some of these results are doubtful; see the notes after them.", "structure": {"cell": {"a": 3.383, "c": 10.931}, "sites": [["Y", "1a", 0, 0, 0], ["Sc", "1b", 0, 0, 0.5], ["Sc", "2h", "1/3", "2/3", 0.2602]], "relaxed_in": "r²SCAN", "before_relaxation": {"source": "a calculated one from the Alexandria database", "space_group": "P-6m2", "cell": {"a": 3.402, "c": 10.539}, "sites": [["Y", "1a", 0, 0, 0], ["Sc", "1b", 0, 0, 0.5], ["Sc", "2h", "1/3", "2/3", 0.2611]]}}, "values": {"formation_energy_eV_per_atom": 0.045, "energy_above_hull_meV_per_atom": 45, "cohesive_energy_eV_per_atom": 4.01, "band_gap_eV": 0.0, "states_at_fermi_level_per_eV_per_atom": 0.78, "unenhanced_sommerfeld_coefficient_mJ_per_K2_per_mol_of_atoms": 1.84, "density_g_per_cm3": 3.43, "volume_Å3_per_atom": 27.09, "magnetic_order": "ferromagnetic", "kind_of_order_is_decided_in_this_method": false, "net_moment_μB_per_formula_unit": 2.71, "dimensions_of_bonding": 3, "is_polar": false, "nearest_neighbours_Å": {"Sc–Sc": 3.27, "Y–Y": 3.38}, "neighbours": {"Y": "6 Y at 3.38 Å and 6 Sc at 3.45 Å [anticuboctahedron]", "Sc1": "12 Sc (6 at 3.27 and 6 at 3.38 Å) [anticuboctahedron]", "Sc2": "9 Sc (3 at 3.27 and 6 at 3.38 Å) and 3 Y at 3.45 Å [anticuboctahedron]"}, "lowest_mixture_of_other_formulas": [{"formula": "Sc", "share_of_atoms": 0.75}, {"formula": "Y", "share_of_atoms": 0.25}], "energy_above_that_mixture_meV_per_atom": 45}, "notes_on_the_results": {"notes": ["Another structure of this formula, one built by analogy with a form of Lu₃Y, in space group P6_3/mmc, lies 22 meV per atom below the crystal. That structure has a formation energy of 0.024 eV per atom and 27.1 Å³ per atom, and is listed with 8 atoms in its primitive cell. On its own mesh of k-points, that structure's gap is zero in r²SCAN.", "The magnetic order is undecided, since the lowest states are too close to rank with confidence."]}, "run_times": {"relaxation_and_ground_state": ["The learned potential PET-MAD, first guess at the structure, which DFT may not use (4 atoms): 8 s on 4 vCPUs (Intel Xeon).", "r²SCAN single point, 14 runs: from 9 s (4 atoms, 484 k-points, light settings) to 1.9 min (8 atoms, 216 k-points, spin-polarised, light settings) on 4 vCPUs (Intel Xeon), summing to 11 min.", "r²SCAN single point (8 atoms, 1,200 k-points, spin-polarised): 50 s on 16 vCPUs (Intel Xeon).", "r²SCAN relaxation (4 atoms, 484 k-points, spin-polarised, 5 steps): 93 s on 4 vCPUs (Intel Xeon).", "r²SCAN relaxation, 3 runs (4 atoms, spin-polarised): from 20 s (484 k-points, 5 steps) to 79 s (2,400 k-points, 4 steps) on 16 vCPUs (Intel Xeon), summing to 2.2 min.", "r²SCAN single point with band energies (4 atoms, 2,400 k-points, bands at 180 k-points, spin-polarised): 42 s on 16 vCPUs (Intel Xeon).", "Together these used 1.8 vCPU-hours."]}}